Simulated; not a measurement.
{"formula": "Ba2SrV2O8", "space_group": "R-3m", "property": "relaxed structure and formation energy", "method": {"name": "r²SCAN", "program": "dft", "known_error": "On oxides and halides in our tests, it missed measured formation enthalpies by 0.07 eV per atom and volumes by 1% on average. Its competing phases and elements may have used any of our builds. Put on one zero, their energies agreed within 0.13 meV per atom in nine of ten, but about one magnetic run in fifty ended in another state."}, "notes": ["A learned potential took the relaxation's first steps, and DFT finished it. No distortion of lower symmetry was looked for, except any that an order of spins or orbitals brings, so the crystal may be unstable against one.", "The hull is built from a list of measured and predicted phases of these elements, in the same method. Most of those were relaxed by a learned potential and then loosely by DFT, which in a few left the potential's cell as it was.", "In our tests the cohesive energies of 22 transition metals missed by 0.4 eV per atom on average, and a compound carries its elements' errors in proportion.", "A label such as O1 counts that element's sites, in the structure's order.", "The formation energy is relative to bcc Ba, fcc Sr (ferromagnetic in r²SCAN, unlike the real metal; the moments lower that metal by about 8 meV per Sr atom), bcc V and O₂ molecules.", "In our tests on thirteen oxides of pentavalent V, the gap in r²SCAN was from 13% narrower than the measured one to 30% wider, and more often wider."], "structure": {"cell": {"a": 5.742, "c": 21.05}, "sites": [["Ba", "6c", 0, 0, 0.2033], ["Sr", "3a", 0, 0, 0], ["V", "6c", 0, 0, 0.4037], ["O", "6c", 0, 0, 0.3237], ["O", "18h", 0.163, 0.837, 0.5694]], "relaxed_in": "r²SCAN", "before_relaxation": {"source": "a calculated one from the Open Quantum Materials Database", "space_group": "R-3m", "cell": {"a": 5.728, "c": 21.161}, "sites": [["Ba", "6c", 0, 0, 0.2038], ["Sr", "3a", 0, 0, 0], ["V", "6c", 0, 0, 0.404], ["O", "6c", 0, 0, 0.3233], ["O", "18h", 0.1656, 0.8344, 0.5688]]}}, "values": {"formation_energy_eV_per_atom": -3.123, "energy_above_hull_meV_per_atom": 16, "cohesive_energy_eV_per_atom": 6.04, "band_gap_eV": 4.18, "gap_is_direct": false, "least_direct_gap_eV": 4.34, "density_g_per_cm3": 4.91, "volume_Å3_per_atom": 15.41, "magnetic_order": "none", "dimensions_of_bonding": 3, "is_polar": false, "nearest_neighbours_Å": {"V–O": 1.68, "Ba–O": 2.53, "Sr–O": 2.66}, "neighbours": {"Ba": "10 O (1 at 2.53, 3 at 2.80 and 6 at 2.95 Å)", "Sr": "12 O (6 at 2.66 and 6 at 3.32 Å) [distorted SrO₁₂ icosahedron]", "V": "4 O (1 at 1.68 and 3 at 1.72 Å) [VO₄ tetrahedron]", "O1": "1 V at 1.68 Å, 1 Ba at 2.53 Å and 3 Sr at 3.32 Å", "O2": "1 V at 1.72 Å, 1 Sr at 2.66 Å and 3 Ba (1 at 2.80 and 2 at 2.95 Å)"}, "shortest_distances_of_other_pairs_Å": {"Ba–V": 3.54, "Sr–V": 3.63, "Ba–Ba": 3.66}, "lowest_mixture_of_other_formulas": [{"formula": "Ba3V2O8", "space_group": "R-3m", "share_of_atoms": 0.667, "formation_energy_eV_per_atom": -3.145, "structure_is_from": "the Materials Project"}, {"formula": "Sr3V2O8", "space_group": "R-3m", "share_of_atoms": 0.333, "formation_energy_eV_per_atom": -3.125, "structure_is_from": "the Materials Project"}], "energy_above_that_mixture_meV_per_atom": 16}, "notes_on_the_results": {"notes": ["Through its 10 O, Ba shares faces with 3 Ba and 4 Sr, edges with 3 V, and corners with 6 Ba and 4 V. Through its 12 O, Sr shares faces with 8 Ba, and edges with 6 Sr and 6 V. Through its 4 O, V shares edges with 3 Ba and 3 Sr, and corners with 4 Ba.", "Another structure of this formula, one from the Materials Project in space group R3m, lies 7 meV per atom below the crystal. That structure has a formation energy of −3.129 eV per atom and 15.3 Å³ per atom, and is listed with 13 atoms in its primitive cell. On its own mesh of k-points, that structure's gap is 4.2 eV in r²SCAN.", "No moments survive from a start with parallel spins.", "The band gap is indirect, from the zone-boundary point k = (0, 0, 1.5) to the zone-boundary point k = (0.5, 0, 0.5). The least direct gap lies at a point near k = (0.35, 0, 1.01). Here k is in the reciprocal axes of the conventional cell."]}, "run_times": {"relaxation_and_ground_state": ["The learned potential PET-OMat, first guess at the structure, which DFT may not use (13 atoms): 12 s on 4 vCPUs (AMD EPYC).", "r²SCAN single point, 2 runs (13 atoms): 10 s (4×4×4 k-mesh, spin-polarised) and 10 s (196 k-points) on 4 vCPUs (AMD EPYC).", "r²SCAN relaxation (13 atoms, 4×4×4 k-mesh, 5 steps): 12 s on 4 vCPUs (AMD EPYC).", "r²SCAN single point with band energies, 3 runs (13 atoms, 4×4×4 k-mesh): from 13 s (bands at 42 k-points) to 14 s (bands at 49 k-points) on 4 vCPUs (AMD EPYC), summing to 40 s.", "Together these used 5.6 vCPU-minutes."]}}